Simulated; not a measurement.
{"formula": "Zr6CuSb2", "space_group": "P-62m", "property": "plasma frequency and Fermi velocity", "method": {"name": "r²SCAN", "program": "The DFT code and BoltzTraP2 26.3.1", "known_error": "In our tests on 28 metals, its plasma frequencies missed the measured ones by 13% in the median and were mostly too high, most of all in the magnets Fe and FeSn, at 1.7 and 2.6 times the measured."}, "notes": ["BoltzTraP2 interpolated the bands from 247 irreducible k-points. The sums over the Fermi surface are at 300 K, without spin–orbit coupling. The plasma frequency is Drude's, unscreened. All electrons are taken to have one mean free path λ, which isn't calculated. Correlations that make electrons heavier are left out."], "values": {"plasma_frequency_eV": 2.82, "rms_fermi_velocity_1e5_m_per_s": 2.92, "resistivity_times_mean_free_path_1e-16_ohm_m2": 18.7, "lowest_plasma_frequency_eV": 1.75, "highest_plasma_frequency_eV": 4.21, "resistivity_times_mean_free_path_along_best_axis_1e-16_ohm_m2": 8.5, "resistivity_times_mean_free_path_along_worst_axis_1e-16_ohm_m2": 46.4}, "structure": {"cell": {"a": 7.728, "c": 3.768}, "sites": [["Zr", "3f", 0.4037, 0, 0], ["Zr", "3g", 0.7582, 0, 0.5], ["Cu", "1a", 0, 0, 0], ["Sb", "2d", "1/3", "2/3", 0.5]], "relaxed_in": "r²SCAN", "starting_structure": "a calculated one from the Alexandria database"}, "ground_state": {"method": "r²SCAN", "program": "dft", "energy_above_hull_meV_per_atom": 0, "magnetic_order": "none"}, "notes_on_the_results": {"notes": ["The plasma frequency is 1.75 eV in the ab plane and 4.21 along c, with a root mean square of 2.82. On their own k-mesh, these sums have 0.77 states per eV and atom at the Fermi level.", "The resistivity times λ is 46.4 × 10⁻¹⁶ Ω m² in the ab plane and 8.50 along c, with a harmonic mean of 18.7."]}, "run_times": {"this_property": ["r²SCAN single point with band energies, 2 runs (9 atoms, 275 k-points): 49 s (bands at 49 k-points) and 69 s (bands at 108 k-points) on 4 vCPUs (Intel Xeon).", "r²SCAN single point with band energies, 3 runs (9 atoms, 275 k-points): from 12 s (bands at 247 k-points) to 29 s (bands at 320 k-points) on 16 vCPUs (AMD EPYC), summing to 61 s.", "BoltzTraP2, band interpolation and Boltzmann transport, 3 runs (9 atoms, 7 bands): from 2 s (108 irreducible k-points) to 3 s (247 irreducible k-points) on 4 vCPUs (Intel Xeon), summing to 8 s.", "Together these used 25 vCPU-minutes."]}}